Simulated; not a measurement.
{"formula": "Sm2Fe17N3", "space_group": "R-3m", "property": "magnetic ground state among collinear orders", "method": {"name": "r²SCAN", "program": "our DFT code", "known_error": "On metals of V to Ni other than oxides and halides in our tests, it told rightly whether a magnet has a net moment or is an antiferromagnet in 82 of 96, made strong magnets' net moments 14% too large on average, and gave moments to 13 of 22 that have no magnetic order. Its competing phases and elements may have used any of our builds. Put on one zero, their energies agreed within 0.13 meV per atom in nine of ten, but about one magnetic run in fifty ended in another state."}, "notes": ["The moments are spins alone, and a site's is that within a sphere whose radius is about 0.4 of its atom's shortest bond.", "A label such as Fe1 counts that element's sites, in the structure's order.", "The polarisation is averaged over about 0.1 eV.", "Moments that are too large can reverse the polarisation's sign, as they do in iron.", "Sm is calculated as trivalent, with its 4f electrons held in the core, so their moment and levels are left out. Its PAW file is pslibrary's, regenerated with an added f projector that was set by agreement with VASP.", "In our tests r²SCAN made most magnetic metals' net moments too large, a few by over half. A weak moment can be several times too large, and even a large one may not be real.", "r²SCAN puts the magnetic metals Cr, Fe and Co too low in energy beside many of their compounds, so this crystal's energy above the hull may be too high."], "caution": "Some of these results are doubtful; see the notes after them.", "values": {"magnetic_order_without_4f_moments": "ferromagnetic", "kind_of_order_is_decided_in_this_method": true, "net_moment_without_4f_moments_μB_per_formula_unit": 44.59, "magnetisation_without_4f_moments_T": 1.87, "site_moments_without_4f_moments_μB": {"Sm": -0.13, "Fe1": 3.02, "Fe2": 2.86, "Fe3": 2.56, "Fe4": 2.64, "N": 0.05}, "spin_polarisation_at_fermi_level_percent_without_4f_moments": 8, "list_of_orders": [{"order": "parallel spins", "energy_meV_per_magnetic_atom": 0}, {"order": "spins opposed in none of the Fe1–Fe1 pairs at 2.40 Å, none of the Fe2–Fe3 pairs at 2.47 Å, 1/3 of the Fe2–Fe4 pairs at 2.49 Å, 1/3 of the Fe1–Fe4 pairs at 2.67 Å, none of the Fe3–Fe3 pairs at 3.80 Å and none of the Fe4–Fe4 pairs at 3.87 Å", "energy_meV_per_magnetic_atom": 135}, {"order": "spins opposed in none of the Fe1–Fe1 pairs at 2.40 Å, 1/3 of the Fe2–Fe3 pairs at 2.47 Å, none of the Fe2–Fe4 pairs at 2.49 Å, none of the Fe1–Fe4 pairs at 2.67 Å, none of the Fe3–Fe3 pairs at 3.80 Å and none of the Fe4–Fe4 pairs at 3.87 Å", "energy_meV_per_magnetic_atom": 140}, {"order": "spins opposed in all of the Fe1–Fe1 pairs at 2.40 Å, half of the Fe2–Fe3 pairs at 2.47 Å, none of the Fe2–Fe4 pairs at 2.49 Å, none of the Fe1–Fe4 pairs at 2.67 Å, all of the Fe3–Fe3 pairs at 3.80 Å and all of the Fe4–Fe4 pairs at 3.87 Å", "energy_meV_per_magnetic_atom": 210}]}, "structure": {"cell": {"a": 8.748, "c": 12.589}, "sites": [["Sm", "6c", 0, 0, 0.3419], ["Fe", "6c", 0, 0, 0.0953], ["Fe", "9d", 0.5, 0, 0.5], ["Fe", "18f", 0.2829, 0, 0], ["Fe", "18h", 0.1618, 0.8382, 0.1799], ["N", "9e", 0.5, 0, 0]], "relaxed_in": "r²SCAN", "starting_structure": "a calculated one from the Materials Project"}, "measured": ["The measured magnetic order of its Fe atoms is ferromagnetic, at 10 K, by Mössbauer spectroscopy, on a powder (Nasu et al., Transactions of the Materials Research Society of Japan, 1994).", "A real order can be non-collinear, or repeat over a longer distance than any of the few arrangements that are calculated."], "ground_state": {"method": "r²SCAN", "program": "our DFT code", "energy_above_hull_meV_per_atom": 98}, "notes_on_the_results": {"notes": ["By their coarse meshes of k-points, the list's energies can be several meV off.", "The pairs that N bridges at over 140° are Fe–N–Fe at 3.80 Å (180°) and 3.87 Å (180°).", "This is the lowest state found from 17 collinear starts. The list's distances and energies, per Fe, are from rougher runs with fewer k-points, on the structure relaxed from parallel spins. With the two compared states relaxed and with the full k-points, the best other state lies 132 meV per Fe higher. The list leaves out further states, from +161 up."]}}